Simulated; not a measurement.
{"series": "Ions by the loss of NC4H8 from MCl3(NC4H8), in the gas", "what_changes": "the central atom, M", "about": "These values are gathered from the members' own records, and the series may have further members that aren't given here. A pair of members is compared in the methods that have both. The methods disagree on it if two put it in opposite orders, each by more than any stated margin, and it's otherwise too close to tell if one is within that margin. Signs are counted likewise. A percentage is null where the mean size is within the margin. Agreement between methods doesn't show that they're right.", "quantities": [{"quantity": "the threshold at 0 K of dissociative attachment, with the electron on what is lost, in eV", "methods_and_checks": ["A threshold is the least energy that an electron has to bring for the parts at rest, with no barrier or resonance calculated, and a negative one means that the step gives out energy. Single points in PySCF, in a triple-zeta basis with diffuse functions (quadruple zeta for CCSD(T)), on ωB97X-D3(BJ) structures, with a shared spin–orbit shift and, unless the value is vertical, zero-point energy. A member may never have been made. Each ion has the lowest form that any start reached. Other isomers weren't searched for, and may lie lower. Thresholds of attachment aren't checked against measurements."], "members": [{"member": "e⁻ + TiCl3(NC4H8) → TiCl3 + NC4H8⁻", "ωB97M-V": 2.4, "PBE0-D3(BJ)": 2.57, "r²SCAN-D4": 2.73, "B2GP-PLYP-D3(BJ)": 2.9}, {"member": "e⁻ + ZrCl3(NC4H8) → ZrCl3 + NC4H8⁻", "ωB97M-V": 3.29, "PBE0-D3(BJ)": 3.31, "r²SCAN-D4": 3.19, "B2GP-PLYP-D3(BJ)": 3.47}, {"member": "e⁻ + HfCl3(NC4H8) → HfCl3 + NC4H8⁻", "ωB97M-V": 3.69, "PBE0-D3(BJ)": 3.66, "r²SCAN-D4": 3.54, "B2GP-PLYP-D3(BJ)": 3.81}, {"member": "e⁻ + GeCl3(NC4H8) → GeCl3 + NC4H8⁻", "ωB97M-V": 2.53, "PBE0-D3(BJ)": 2.46, "r²SCAN-D4": 2.27, "B2GP-PLYP-D3(BJ)": 2.63}, {"member": "e⁻ + SnCl3(NC4H8) → SnCl3 + NC4H8⁻", "ωB97M-V": 1.97, "PBE0-D3(BJ)": 1.89, "r²SCAN-D4": 1.7, "B2GP-PLYP-D3(BJ)": 2.02}], "agreement": {"margin": 0.05, "all methods": {"on_each_member's_sign": {"agree": 5, "disagree": 0}, "on_each_pair's_order": {"agree": 9, "disagree": 1}}, "PBE0-D3(BJ) against ωB97M-V": {"on_each_member's_sign": {"agree": 5, "disagree": 0}, "on_each_pair's_order": {"agree": 9, "disagree": 1}, "mean_difference": 0.002, "mean_absolute_difference_as_percent_of_the_mean_size": 2.7, "mean_absolute_difference_in_changes_between_members_as_percent_of_their_mean_size": 13.6}, "r²SCAN-D4 against ωB97M-V": {"on_each_member's_sign": {"agree": 5, "disagree": 0}, "on_each_pair's_order": {"agree": 9, "disagree": 1}, "mean_difference": -0.09, "mean_absolute_difference_as_percent_of_the_mean_size": 8.0, "mean_absolute_difference_in_changes_between_members_as_percent_of_their_mean_size": 31.4}, "B2GP-PLYP-D3(BJ) against ωB97M-V": {"on_each_member's_sign": {"agree": 5, "disagree": 0}, "on_each_pair's_order": {"agree": 9, "disagree": 1}, "mean_difference": 0.19, "mean_absolute_difference_as_percent_of_the_mean_size": 6.8, "mean_absolute_difference_in_changes_between_members_as_percent_of_their_mean_size": 22.6}}}, {"quantity": "the threshold at 0 K of dissociative ionisation, in eV", "methods_and_checks": ["A threshold is the least energy that an electron has to bring for the parts at rest, with no barrier or resonance calculated, and a negative one means that the step gives out energy. Single points in PySCF, in a triple-zeta basis with diffuse functions (quadruple zeta for CCSD(T)), on ωB97X-D3(BJ) structures, with a shared spin–orbit shift and, unless the value is vertical, zero-point energy. A member may never have been made. Each ion has the lowest form that any start reached. Other isomers weren't searched for, and may lie lower. The check that follows covers only the members that are marked as within it. On 16 measured thresholds of dissociative ionisation (of halomethanes, three hydrides and three carbonyls), ωB97M-V is off by a mean of 0.25 eV (2.1%), which passes the limit of 3% that was set beforehand, as do its trends."], "members": [{"member": "e⁻ + TiCl3(NC4H8) → TiCl3⁺ + NC4H8 + 2 e⁻", "ωB97M-V": 12.08, "PBE0-D3(BJ)": 11.96, "r²SCAN-D4": 11.84, "B2GP-PLYP-D3(BJ)": 12.19}, {"member": "e⁻ + ZrCl3(NC4H8) → ZrCl3⁺ + NC4H8 + 2 e⁻", "ωB97M-V": 11.68, "PBE0-D3(BJ)": 11.54, "r²SCAN-D4": 11.41, "B2GP-PLYP-D3(BJ)": 11.83}, {"member": "e⁻ + HfCl3(NC4H8) → HfCl3⁺ + NC4H8 + 2 e⁻", "ωB97M-V": 11.97, "PBE0-D3(BJ)": 11.82, "r²SCAN-D4": 11.76, "B2GP-PLYP-D3(BJ)": 12.1}, {"member": "e⁻ + GeCl3(NC4H8) → GeCl3⁺ + NC4H8 + 2 e⁻", "ωB97M-V": 11.52, "PBE0-D3(BJ)": 11.41, "r²SCAN-D4": 11.31, "B2GP-PLYP-D3(BJ)": 11.62}, {"member": "e⁻ + SnCl3(NC4H8) → SnCl3⁺ + NC4H8 + 2 e⁻", "ωB97M-V": 11.13, "PBE0-D3(BJ)": 11.0, "r²SCAN-D4": 10.92, "B2GP-PLYP-D3(BJ)": 11.23}], "agreement": {"margin": 0.05, "all methods": {"on_each_member's_sign": {"agree": 5, "disagree": 0}, "on_each_pair's_order": {"agree": 10, "disagree": 0}}, "PBE0-D3(BJ) against ωB97M-V": {"on_each_member's_sign": {"agree": 5, "disagree": 0}, "on_each_pair's_order": {"agree": 10, "disagree": 0}, "mean_difference": -0.13, "mean_absolute_difference_as_percent_of_the_mean_size": 1.1, "mean_absolute_difference_in_changes_between_members_as_percent_of_their_mean_size": 4.3}, "r²SCAN-D4 against ωB97M-V": {"on_each_member's_sign": {"agree": 5, "disagree": 0}, "on_each_pair's_order": {"agree": 10, "disagree": 0}, "mean_difference": -0.228, "mean_absolute_difference_as_percent_of_the_mean_size": 2.0, "mean_absolute_difference_in_changes_between_members_as_percent_of_their_mean_size": 6.4}, "B2GP-PLYP-D3(BJ) against ωB97M-V": {"on_each_member's_sign": {"agree": 5, "disagree": 0}, "on_each_pair's_order": {"agree": 10, "disagree": 0}, "mean_difference": 0.118, "mean_absolute_difference_as_percent_of_the_mean_size": 1.0, "mean_absolute_difference_in_changes_between_members_as_percent_of_their_mean_size": 5.5}}}, {"quantity": "the threshold at 0 K of dissociative attachment, with the electron on what remains, in eV", "methods_and_checks": ["A threshold is the least energy that an electron has to bring for the parts at rest, with no barrier or resonance calculated, and a negative one means that the step gives out energy. Single points in PySCF, in a triple-zeta basis with diffuse functions (quadruple zeta for CCSD(T)), on ωB97X-D3(BJ) structures, with a shared spin–orbit shift and, unless the value is vertical, zero-point energy. A member may never have been made. Each ion has the lowest form that any start reached. Other isomers weren't searched for, and may lie lower. Thresholds of attachment aren't checked against measurements."], "members": [{"member": "e⁻ + TiCl3(NC4H8) → TiCl3⁻ + NC4H8", "ωB97M-V": 0.72, "PBE0-D3(BJ)": 0.95, "r²SCAN-D4": 1.34, "B2GP-PLYP-D3(BJ)": 1.43}, {"member": "e⁻ + ZrCl3(NC4H8) → ZrCl3⁻ + NC4H8", "note": "The methods disagree on the spin of ZrCl3⁻: the triplet is lower in PBE0-D3(BJ), by up to 0.02 eV. The relaxed ZrCl3⁻ is taken as the singlet in every method. In the reference determinant of B2GP-PLYP-D3(BJ), ZrCl3⁻ is a mixture of spins (⟨S²⟩ is 0.62, against 0.00 for a pure singlet), which makes B2GP-PLYP-D3(BJ) less sure.", "ωB97M-V": 2.37, "PBE0-D3(BJ)": 2.44, "r²SCAN-D4": 2.36, "B2GP-PLYP-D3(BJ)": 2.7}, {"member": "e⁻ + HfCl3(NC4H8) → HfCl3⁻ + NC4H8", "ωB97M-V": 2.85, "PBE0-D3(BJ)": 2.88, "r²SCAN-D4": 2.88, "B2GP-PLYP-D3(BJ)": 3.01}, {"member": "e⁻ + GeCl3(NC4H8) → GeCl3⁻ + NC4H8", "ωB97M-V": -0.84, "PBE0-D3(BJ)": -0.86, "r²SCAN-D4": -1.0, "B2GP-PLYP-D3(BJ)": -0.65}, {"member": "e⁻ + SnCl3(NC4H8) → SnCl3⁻ + NC4H8", "ωB97M-V": -1.63, "PBE0-D3(BJ)": -1.69, "r²SCAN-D4": -1.83, "B2GP-PLYP-D3(BJ)": -1.58}], "agreement": {"margin": 0.05, "all methods": {"on_each_member's_sign": {"agree": 5, "disagree": 0}, "on_each_pair's_order": {"agree": 10, "disagree": 0}}, "PBE0-D3(BJ) against ωB97M-V": {"on_each_member's_sign": {"agree": 5, "disagree": 0}, "on_each_pair's_order": {"agree": 10, "disagree": 0}, "mean_difference": 0.05, "mean_absolute_difference_as_percent_of_the_mean_size": 4.9, "mean_absolute_difference_in_changes_between_members_as_percent_of_their_mean_size": 5.5}, "r²SCAN-D4 against ωB97M-V": {"on_each_member's_sign": {"agree": 5, "disagree": 0}, "on_each_pair's_order": {"agree": 10, "disagree": 0}, "mean_difference": 0.056, "mean_absolute_difference_as_percent_of_the_mean_size": 12.1, "mean_absolute_difference_in_changes_between_members_as_percent_of_their_mean_size": 15.0}, "B2GP-PLYP-D3(BJ) against ωB97M-V": {"on_each_member's_sign": {"agree": 5, "disagree": 0}, "on_each_pair's_order": {"agree": 10, "disagree": 0}, "mean_difference": 0.288, "mean_absolute_difference_as_percent_of_the_mean_size": 17.1, "mean_absolute_difference_in_changes_between_members_as_percent_of_their_mean_size": 12.2}}}]}